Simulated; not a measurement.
{"formula": "MgGeAs2", "space_group": "I-42d", "property": "point defect", "of": {"defect": "As on Ge's site"}, "method": {"name": "HSE06 supercell at one k-point, with the atoms relaxed from where r²SCAN left them after a search in PBEsol, and corrected for its size, with r²SCAN's changes of energy in a larger supercell of 96 atoms", "program": "VASP 6.6.1, with our DFT code for the band gap and the permittivities, and pydefect 0.10.1 for the correction", "known_error": "This sort of defect wasn't checked systematically, but donors' levels deeper than 0.1 eV were 0.3 eV from measured ones on average, and anion vacancies' 0.5 eV; those tests had no larger supercell and no relaxation in the hybrid."}, "notes": ["Charges from +1 to −1 were calculated, in a supercell of 48 atoms whose images lie 10.9 Å apart. There, at one mean-value k-point, away from Γ, VASP relaxed nine defect structures with PBEsol, and then, with r²SCAN, the best at each charge that the defect held. A relaxation stops, often at its first step in the second functional, once it is predicted to gain under 4 meV more in the first or 8 meV in the second, and that gain is counted. One that runs out of steps may have up to 50 meV left. The size correction (after Kumagai and Oba) uses a static permittivity of 11.9 to 12.5 by axis.", "Only the nearest neighbours are listed, so longer bonds may be left out.", "The remaining notes are on the crystal's structure and ground state.", "The gap in r²SCAN is typically 20 to 30% too narrow, by our tests."], "caution": "Some of these results are doubtful; see the notes after them.", "values": {"host_band_gap_eV": 1.53, "stable_charges": [1, 0, -1], "transition_levels": [{"charges": "+1/0", "above_valence_band_eV": 1.14, "below_conduction_band_eV": 0.39}, {"charges": "0/-1", "above_valence_band_eV": 1.48, "below_conduction_band_eV": 0.05}], "capture_of_a_carrier": {"charge_before": 0, "captures": "hole", "zero_phonon_line_eV": 1.14, "relaxation_energy_eV": 0.19, "mean_phonon_energy_meV": 25, "huang_rhys_factor": 7.4, "classical_barrier_to_nonradiative_capture_eV": 1.21, "emission_peak_if_radiative_eV": 0.95, "emission_width_at_300_K_eV": 0.24}}, "structure": {"cell": {"a": 5.962, "c": 11.097}, "sites": [["Mg", "4a", 0, 0, 0], ["Ge", "4b", 0, 0, 0.5], ["As", "8d", 0.2752, 0.25, 0.125]], "relaxed_in": "r²SCAN", "starting_structure": "a calculated one from the Materials Project"}, "ground_state": {"method": "r²SCAN", "program": "our DFT code", "energy_above_hull_meV_per_atom": 8, "magnetic_order": "none"}, "notes_on_the_results": {"notes": ["VASP then relaxed the perfect cell and three of the defect's structures in HSE06, on the same lattice. The perfect cell's atoms moved by up to 0.02 Å, which gained 0.01 eV, and the defect's structures were given the same moves beforehand. The valence-band top is the perfect cell's highest level, moved by r²SCAN's step from its k-point to the true top. The gap of 1.53 eV is HSE06's by our DFT code on r²SCAN's structure, plus the 0.02 eV by which relaxing widened it at the cell's k-point.", "With r²SCAN, VASP also relaxed the states that are stable or nearly so in a larger supercell, of 96 atoms whose images lie 13.8 Å apart, and corrected them likewise. That changed their energies by 0.00 eV at +1, −0.01 eV at 0 and −0.04 eV at −1. HSE06 wasn't run in that cell, and its energies at those charges are given the same changes.", "As the Fermi level rises through the gap, the defect's charge goes from +1 to 0, then −1. (+1/0) lies 1.14 eV above the valence-band top and 0.39 eV below the conduction-band bottom. (0/−1) lies 1.48 eV above the valence-band top and 0.05 eV below the conduction-band bottom.", "Counting from the valence-band top, the study from r²SCAN's energies, in HSE06's gap of 1.51 eV on r²SCAN's structure, has (+1/0) at 0.97 eV; (0/−1) at 1.37 eV.", "At a charge of +1, it has 4 As at 2.44 Å, where Ge had 4 As at 2.43 Å. At a charge of 0, with one unpaired electron and 79% of the atoms' spin on five As, it has 4 As at 2.51 Å, where Ge had 4 As at 2.43 Å. At a charge of −1, it has 4 As at 2.51 to 2.61 Å, where Ge had 4 As at 2.43 Å.", "The defect's own relaxation in HSE06 gained 0.02 eV at +1, 0.00 eV at 0 and 0.01 eV at −1.", "At a charge of 0 the defect can capture a hole from the valence-band top, which frees 1.14 eV. The atoms then move, by 2.4 amu^½ Å in mass-weighted distance, and give 0.19 eV to phonons, so the emission peaks at 0.95 eV. Of that relaxation, 0.04 eV is the correction for the cell's size, mostly for the ions' polarisation beyond it. The motion and its forces are only those within the cell. By the forces that set off that motion, the phonons' mean energy is 25 meV, and so the Huang–Rhys factor is 7.4. That makes the band 0.16 eV wide at half its height in the cold, and 0.24 eV at 300 K. The two states' parabolas cross 1.2 eV up, which is the classical barrier to capture without light. Any error in HSE06's gap passes into these energies. Stiff modes rule the phonons' mean energy, so the Huang–Rhys factor is a lower bound. In our one test, HSE06 put the emission of C in GaN 0.6 eV too low.", "The level (0/−1) lies so near the conduction-band bottom that the charge −1 may not be stable."]}, "run_times": {"this_property": ["Our DFT code, r²SCAN single point (8 atoms, 75 k-points): 8 s on 4 vCPUs (AMD EPYC).", "Our DFT code, HSE06 single point with band energies (8 atoms, 75 k-points, bands at 5 k-points): 66 s on 16 vCPUs (AMD EPYC).", "Our DFT code, r²SCAN single point with band energies (8 atoms, 5×5×5 k-mesh, bands at 4 k-points): 11 s on 4 vCPUs (AMD EPYC).", "Our DFT code, r²SCAN DFPT Γ-point phonons, permittivity and Born charges with their ground state (8 atoms, 147 k-points, 8×8×8 k-mesh for the density and further k-points of its own for the field's response): 7.6 min on 4 vCPUs (Intel Xeon Platinum 8259CL).", "pydefect, finite-size charge corrections, 20 runs: 2 to 3 s each on 4 vCPUs, summing to 50 s.", "Its runs, timed or not, include those on the perfect crystal, and the semilocal search for the defect's structures."]}}